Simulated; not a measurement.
{"formula": "Sr3CuPtO6", "space_group": "C2/c", "property": "effective masses", "method": {"name": "r²SCAN without spin–orbit coupling or phonons, as the bare bands' conductivity masses, averaged over each edge's carriers at 300 K", "program": "The DFT code and BoltzTraP2 26.3.1", "known_error": "We have no test on magnets or on bands as narrow as its electrons' and holes', whose masses depend strongly on the functional, and whose real carriers often hop as small polarons."}, "notes": ["A carrier's mass is the harmonic mean over directions.", "The distance to the next band is the least at one k-point, among the states within 0.1 eV of the edge.", "The masses are averaged over magnetic domains.", "Spin–orbit coupling on its heavy atoms can change the masses markedly.", "The moments are held in their order, which a real crystal may have lost at 300 K. Another order, even of nearly the same energy, can halve or double a heavy mass.", "Values are capped at 50 mₑ. A heavier mass is only rough, and the interpolation's noise can make it far too light.", "The remaining notes are on the crystal's structure and ground state.", "r²SCAN can choose the wrong magnetic order, or give one to a crystal that really has none."], "caution": "Some of these results are doubtful; see the notes after them.", "values": {"electron_mass_mₑ": "over 50", "electron_masses_by_direction_mₑ": {"at 31° from the normal to the bc plane": 49, "along b": "over 50", "at 31° from c": "over 50"}, "electron_density_of_states_mass_mₑ": 22, "effective_density_of_conduction_states_at_300_K_per_cm3": 2.7e+21, "distance_to_the_next_conduction_band_of_its_spin_eV": 0.0, "hole_mass_mₑ": 4.6, "hole_masses_by_direction_mₑ": {"at 38° from the normal to the bc plane": 2.2, "along b": 7.5, "at 38° from c": 13}, "hole_density_of_states_mass_mₑ": 8.5, "effective_density_of_valence_states_at_300_K_per_cm3": 6.2e+20, "distance_to_the_next_valence_band_of_its_spin_eV": 0.0}, "structure": {"cell": {"a": 9.344, "b": 9.744, "c": 6.687, "beta": 91.55}, "sites": [["Sr", "4e", 0, 0.1008, 0.25], ["Sr", "8f", 0.1855, 0.426, 0.3768], ["Cu", "4e", 0, 0.6943, 0.25], ["Pt", "4c", 0.25, 0.25, 0], ["O", "8f", 0.0557, 0.3382, 0.0358], ["O", "8f", 0.146, 0.072, 0.9288], ["O", "8f", 0.2091, 0.3134, 0.7151]], "relaxed_in": "r²SCAN", "starting_structure": "a measured one from the Crystallography Open Database"}, "ground_state": {"method": "r²SCAN", "program": "dft", "energy_above_hull_meV_per_atom": 0, "magnetic_order": "antiferromagnetic"}, "notes_on_the_results": {"notes": ["Electrons: 49.2 mₑ at 31° from the normal to the bc plane, 140 along b and 220 at 31° from c, with a harmonic mean of 93. Their density-of-states mass, with all bands and valleys, is 22.5 mₑ. At the edge's own wavevector, the next band of its spin lies 0.01 eV higher. Among the states within 0.1 eV of the edge, that vertical distance falls to zero.", "The gap of these bands, 1.39 eV, is well under HSE06's, 3.29, but HSE06 can overstate the gaps of such compounds, so either may be the nearer.", "The magnetic cell is twice as large as the crystal's primitive cell. That folds the bands, so the next band can be the same one, brought from another wavevector.", "The remaining notes are on the crystal's structure and ground state.", "Without a U, the gap in r²SCAN of a compound with moments on an open d shell can be several times too narrow."]}, "run_times": {"this_property": ["r²SCAN single point with band energies, 9 runs (44 atoms, 64 k-points, spin-polarised): from 48 s (bands at 1 k-point) to 3.1 min (bands at 160 k-points) on 16 vCPUs (AMD EPYC), summing to 20 min.", "BoltzTraP2, band interpolation and Boltzmann transport (44 atoms, 22 bands, 579 irreducible k-points): 6 s on 4 vCPUs (AMD EPYC).", "Together these used 5.5 vCPU-hours."]}}